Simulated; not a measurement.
{"formula": "Sc4Rh2PtZn", "space_group": "R-3m", "property": "optical response and colour of a metal", "method": {"name": "r²SCAN", "program": "dft", "known_error": "In our tests on 21 metals, its reflectance near 633 nm missed the measured one by 4 percentage points in the median, but by 19 to 28 in copper, TiN and AuAl₂, and in an earlier test by 38 in VN."}, "notes": ["The spectrum is that of independent particles, without local fields or spin–orbit coupling. The free electrons' damping isn't calculated, but taken as 0.1 eV. The transitions between bands are smeared by 0.1 eV, and their lifetimes, which would smooth peaks and dips, are left out.", "A reflectance is a flat surface's at normal incidence, and the colour is that of its mirror reflection in daylight. They and ε are means over polarisations. The film is free-standing and has that mean ε, and the sunlight is AM1.5G. The sphere is far smaller than the wavelength, and a value for a range is a mean over photon energy. The dip is the lowest clear local minimum from 390 to 750 nm, and its place is only rough.", "The lowest plasmon is taken as the first energy at which ε₁ rises through zero with an ε₂ under 2, or under 5 if that zero is sharp. The strongest peak of energy loss can lie far higher. Over 8 eV ε₁ often grazes zero, so the plasmon can be many eV wide, and another zero could have counted. Its energy hasn't been tested against measurement."], "values": {"unscreened_plasma_energy_of_free_electrons_eV": 4.66, "least_unscreened_plasma_energy_over_polarisations_eV": 4.58, "polarisation_of_plasmon_and_onset": "none, as they are those of the mean ε", "lowest_plasmon_eV": 12.58, "interband_onset_eV": null, "reflectance_percent": {"450 nm": 29, "550 nm": 41, "633 nm": 54, "650 nm": 56}, "permittivity_at_633_nm": {"ε1": -4.7, "ε2": 8.7}, "dip_in_reflectance": {"wavelength_nm": 460, "reflectance_percent": 29}, "interband_ε2": {"0.5 eV": 116, "0.75 eV": 70, "1 eV": 33, "1.25 eV": 16, "1.5 eV": 10, "2 eV": 8.1, "3 eV": 8.1, "5 eV": 13}, "plasmonic_quality_−ε1/ε2_at_633_nm": 0.54, "colour_CIELAB": {"L*": 71, "a*": 6, "b*": 16, "C*": 17}, "sunlight_absorbed_by_an_opaque_piece_percent": 39, "daylight_through_a_10_nm_film_percent": 48, "width_of_hyperbolic_range_eV": 0.0, "absorption_of_a_small_sphere_in_water_um2_per_um3": {"400 to 700 nm": 24, "700 to 1350 nm": 6.1}, "mean_interband_ε2_from_800_to_2500_nm": 43}, "structure": {"cell": {"a": 4.596, "c": 22.649}, "sites": [["Sc", "6c", 0, 0, 0.1238], ["Sc", "6c", 0, 0, 0.3742], ["Rh", "6c", 0, 0, 0.2496], ["Pt", "3a", 0, 0, 0], ["Zn", "3b", 0, 0, 0.5]], "relaxed_in": "r²SCAN", "starting_structure": "a calculated one from the Alexandria database"}, "ground_state": {"method": "r²SCAN", "program": "dft", "energy_above_hull_meV_per_atom": 29, "magnetic_order": "none"}, "notes_on_the_results": {"notes": ["The free electrons' plasma energy is 4.66 eV (4.7 across c and 4.6 along c). The mean ε₁ first rises through zero at 2.41 eV, but with an ε₂ of 7.2 that is too damped to count as a plasmon. The lowest zero that is sharp, or has little loss, is the plasmon at 12.58 eV.", "Up to 8 eV, the mean ε₂ of the transitions between bands has local peaks of 137 at 0.4 eV, 15 at 4.3 eV and 5.3 at 7.1 eV. It is already over 1 at 0.3 eV, the lowest energy that is looked at, so no onset is given. A clear window, in which it stays under 1 just above the plasmon, is looked for only where the plasmon lies under 5 eV.", "Between 0.5 and 5 eV, a small sphere of it in water absorbs with its most prominent peak at 2.40 eV, where its cross-section for each volume is 29 μm² per μm³ and ε is −0.34 + 7.4i for the polarisation that absorbs most. By 5 eV that cross-section has risen further, to 43. The sphere's plasmon needs ε₁ near −3.5 and a small ε₂."]}, "run_times": {"this_property": ["r²SCAN single point with independent-particle optics (8 atoms, 500 k-points, 132 bands, k·p interpolation between the k-points): 91 s on 4 vCPUs (AMD EPYC)."]}}